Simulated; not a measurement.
{"material": "amorphous Ge₂₄Te₄₄Se₃₂", "nominal_atomic_percent": {"Ge": 24.0, "Se": 32.0, "Te": 44.0}, "how_its_cells_were_made": "A learned potential (a NEP) cooled 6 melts of about 100 atoms (starting temperature 1200 K) at 0.7 K/ps, under 0.3 GPa, and another, PET-MAD, annealed them. VASP, in r²SCAN+rVV10 without spin, then relaxed each glass's atoms and volume at 0 K. The melts were cooled under a load, which was chosen to bring six trial glasses near their measured densities. So fast a quench leaves more disorder than a real glass has, and the composition may really crystallise or unmix.", "cell": "Number 4 of 6. One cell's values scatter about the glass's.", "atoms_in_the_cell": {"Ge": 24, "Se": 32, "Te": 44}, "structure": {"method": "A learned potential's quench, last relaxed in r²SCAN+rVV10 by our DFT code.", "cubic_cell_side_angstrom": 14.848, "positions_angstrom": {"Ge": [[3.49, 2.7, 13.41], [4.43, 14.24, 8.12], [2.34, 1.02, 10.3], [11.3, 3.19, 13.46], [0.02, 2.39, 12.49], [9.55, 0.15, 14.49], [6.44, 7.28, 5.78], [10.13, 3.02, 7.48], [13.84, 12.01, 6.47], [1.61, 2.51, 3.48], [11.68, 5.38, 8.64], [1.42, 8.94, 8.18], [3.19, 3.29, 0.98], [11.94, 1.68, 1.7], [10.29, 8.72, 9.43], [6.22, 10.16, 3.66], [2.97, 2.99, 6.99], [7.53, 2.93, 13.64], [1.06, 14.69, 7.39], [1.48, 14.18, 14.08], [3.25, 9.3, 5.63], [3.3, 10.77, 0.09], [6.63, 4.16, 7.52], [7.01, 9.36, 0.27]], "Se": [[13.39, 14.11, 7.82], [0.81, 3.03, 7.99], [5.87, 0.23, 9.85], [3.42, 1.37, 2.38], [13.17, 4.04, 12.21], [14.8, 0.7, 10.86], [7.62, 0.6, 13.21], [7.3, 9.46, 5.67], [11.65, 3.94, 0.78], [10.41, 6.49, 10.3], [1.89, 3.81, 12.04], [3.77, 0.84, 6.3], [11.49, 0.83, 13.24], [11.81, 3.08, 9.17], [9.63, 12.62, 14.44], [3.45, 10.19, 7.82], [3.92, 10.83, 3.93], [9.45, 1.02, 1.82], [4.11, 7.09, 5.4], [7.21, 6.46, 7.86], [2.7, 4.11, 4.92], [1.08, 4.13, 1.78], [10.48, 5.2, 6.59], [6.14, 8.29, 2.23], [1.08, 13.05, 5.58], [2.49, 13.47, 9.3], [9.29, 4.17, 12.59], [8.15, 2.96, 8.88], [13.79, 6.47, 8.44], [0.26, 1.32, 14.65], [5.68, 11.3, 14.81], [4.44, 4.05, 8.5]], "Te": [[5.96, 12.77, 10.94], [7.52, 5.78, 3.88], [5.73, 12.38, 6.88], [4.26, 7.92, 12.88], [9.53, 9.72, 0.93], [5.56, 3.75, 12.19], [8.5, 11.91, 10.2], [13.34, 7.73, 0.06], [12.17, 12.97, 9.82], [0.23, 12.35, 12.74], [6.17, 13.95, 4.58], [10.53, 6.4, 3.48], [14.53, 1.02, 4.44], [14.59, 11.08, 2.58], [6.91, 7.43, 13.38], [9.84, 6.95, 0.89], [0.18, 5.19, 6.63], [8.77, 14.36, 7.45], [7.03, 3.18, 1.35], [7.79, 12.2, 3.22], [10.07, 11.6, 6.89], [7.73, 9.3, 9.41], [5.0, 5.08, 1.25], [11.5, 9.03, 7.18], [13.72, 9.01, 11.34], [1.95, 6.82, 9.71], [2.46, 12.93, 1.34], [1.13, 7.13, 14.38], [11.2, 10.06, 11.56], [3.58, 0.13, 12.72], [2.52, 10.76, 12.46], [0.71, 8.76, 5.61], [4.56, 7.39, 10.15], [12.19, 12.31, 14.23], [10.14, 14.82, 9.91], [2.6, 8.53, 1.36], [6.85, 3.37, 5.08], [13.29, 13.37, 1.73], [11.57, 12.54, 4.73], [12.31, 9.8, 3.61], [12.57, 2.96, 4.02], [0.03, 10.74, 9.48], [10.43, 1.09, 5.79], [13.41, 7.17, 2.75]]}}, "density": {"method": "The volume that VASP's r²SCAN+rVV10 gave after the learned potential's quench.", "known_error": "It was about 4% under the measured density in 32 chalcogenide glasses and films.", "g_per_cm3": 5.01}, "thermal_conductivity": {"method": "Calculated by the harmonic theory of Allen and Feldman, in r²SCAN+rVV10 without spin, by our plane-wave PAW DFT code. That relaxed the cell's atoms again at its volume, to 0.003 eV/Å, and found its force constants by perturbation theory, at 300 eV and Γ. They were interpolated to 4×4×4 wavevectors, with the long-ranged forces of the Born charges. A mode's diffusivity sums its couplings to the others by the heat flux, and we gave that sum's delta function a Gaussian's standard deviation of 0.32 meV, which is four spacings of the lower half of the modes. The modes have Bose–Einstein statistics, and the structure is frozen at every temperature. Anharmonicity, the long free paths of sound waves, any electrons' heat and a film's interfaces are left out.", "known_error": "It usually reads low, and it failed its check on changes. For about 35 chalcogenide glasses and films at room temperature, it gave a median of about 0.75 of the measured value, and 0.6 to 1.15 for eight in ten. Most bulk selenides read about 0.7, as did Ge₂Sb₂Te₅, the best-measured film, while one laboratory's films and two Te-rich glasses mostly read high. It followed the changes among bulk Ge–Ga–Se glasses, but among like tellurides it did worse than assuming none. Other temperatures are unchecked, and many such glasses soften or crystallise below 600 K.", "at_300_k_w_per_m_k": 0.122, "along_x_y_and_z_at_300_k_w_per_m_k": [0.145, 0.113, 0.107], "by_temperature_w_per_m_k": {"100 K": 0.114, "150 K": 0.118, "200 K": 0.12, "250 K": 0.121, "300 K": 0.122, "400 K": 0.122, "500 K": 0.123, "600 K": 0.123}}, "dielectric_response": {"method": "Perturbation theory in r²SCAN+rVV10 by our DFT code, on one shifted k-point, with the ions' part from the harmonic modes at Γ. One soft mode can dominate that part in a cell.", "known_error": "These weren't checked against measurements, and defect levels in a quenched cell's gap can inflate them. In 99 chalcogenide cells the electronic constant was a median 6% above that of a method in VASP, and the static one 9%. In this cell, the program warned that the k-points may be too few for this response.", "electronic_dielectric_constant": 10.8, "static_dielectric_constant": 15.9, "mean_born_charges_e": {"Ge": 2.34, "Se": -1.57, "Te": -0.13}}, "run_times": ["r²SCAN+rVV10 relaxation, perturbation theory with a field and Allen–Feldman sums in our DFT code (100 atoms): 2,735 s on 16 vCPUs (AMD EPYC)."]}